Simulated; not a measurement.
{"formula": "Nb2MnCo9", "space_group": "P4/mmm", "property": "relaxed structure and formation energy", "method": {"name": "r²SCAN", "program": "dft", "known_error": "On magnetic metals in our tests, it missed measured formation enthalpies by 0.08 eV per atom and volumes by 2% on average. Its competing phases and elements may have used any of our builds. Put on one zero, their energies agreed within 0.13 meV per atom in nine of ten, but about one magnetic run in fifty ended in another state."}, "notes": ["A learned potential took the relaxation's first steps, and DFT finished it. No distortion of lower symmetry was looked for, except any that an order of spins or orbitals brings, so the crystal may be unstable against one.", "The hull is built from a list of measured and predicted phases of these elements, in the same method. Most of those were relaxed by a learned potential and then loosely by DFT, which in a few left the potential's cell as it was.", "In our tests the cohesive energies of 22 transition metals missed by 0.4 eV per atom on average, and a compound carries its elements' errors in proportion.", "The states at the Fermi level are averaged over about 0.1 eV.", "A label such as Co1 counts that element's sites, in the structure's order.", "The formation energy is relative to bcc Nb, antiferromagnetic δ-Mn (lower in r²SCAN than its usual form) and ferromagnetic fcc Co (lower in r²SCAN than its usual form).", "Our list of phases has no other structure of this formula, so none was compared.", "r²SCAN puts the magnetic metals Cr, Fe and Co too low in energy beside many of their compounds, so one that has been made can seem unstable, most of all where that element is among its competing phases. In our tests, the formation energies of CoSb, Co₂P, Zr₂Co, HfCo₂, FeGe, FeSi and Cr₃Si lay about 0.1 to 0.2 eV per atom above measured ones, but those of Pt's alloys with Cr or Fe (CrPt₃, FePt, FePt₃ and Fe₃Pt) lay about as far below.", "r²SCAN can give a metal moments that are too large, or that the real one lacks, and can choose the wrong order."], "values": {"formation_energy_eV_per_atom": 0.026, "energy_above_hull_meV_per_atom": 123, "cohesive_energy_eV_per_atom": 4.86, "band_gap_eV": 0.0, "states_at_fermi_level_per_eV_per_atom": 0.7, "unenhanced_sommerfeld_coefficient_mJ_per_K2_per_mol_of_atoms": 1.65, "density_g_per_cm3": 8.97, "volume_Å3_per_atom": 11.9, "magnetic_order": "ferromagnetic", "kind_of_order_is_decided_in_this_method": true, "net_moment_μB_per_formula_unit": 13.14, "dimensions_of_bonding": 3, "is_polar": false, "nearest_neighbours_Å": {"Co–Co": 2.54, "Mn–Co": 2.54, "Nb–Co": 2.54}, "neighbours": {"Nb": "12 Co (8 at 2.54 and 4 at 2.63 Å) [cuboctahedron]", "Mn": "12 Co at 2.54 Å [cuboctahedron]", "Co1": "8 Co at 2.54 Å and 4 Mn at 2.54 Å [cuboctahedron]", "Co2": "4 Nb at 2.54 Å and 8 Co (4 at 2.54 and 4 at 2.56 Å) [cuboctahedron]", "Co3": "4 Nb at 2.54 Å and 8 Co (4 at 2.56 and 4 at 2.62 Å) [cuboctahedron]", "Co4": "2 Mn at 2.54 Å, 8 Co (6 at 2.54 and 2 at 2.62 Å) and 2 Nb at 2.63 Å [cuboctahedron]"}, "shortest_distances_of_other_pairs_Å": {"Nb–Nb": 3.59, "Mn–Mn": 3.6, "Nb–Mn": 3.72}, "lowest_mixture_of_other_formulas": [{"formula": "Co", "share_of_atoms": 0.5}, {"formula": "NbMnCo2", "space_group": "Fm-3m", "share_of_atoms": 0.333, "formation_energy_eV_per_atom": -0.229, "structure_is_from": "our own calculations"}, {"formula": "NbCo", "space_group": "Pm-3m", "share_of_atoms": 0.167, "formation_energy_eV_per_atom": -0.127, "structure_is_from": "the Materials Project"}], "energy_above_that_mixture_meV_per_atom": 123}, "structure": {"cell": {"a": 3.598, "c": 11.027}, "sites": [["Nb", "2g", 0, 0, 0.3371], ["Mn", "1a", 0, 0, 0], ["Co", "1c", 0.5, 0.5, 0], ["Co", "2e", 0, 0.5, 0.5], ["Co", "2h", 0.5, 0.5, 0.3354], ["Co", "4i", 0, 0.5, 0.1626]], "relaxed_in": "r²SCAN", "before_relaxation": {"source": "a calculated one from the Alexandria database", "space_group": "P4/mmm", "cell": {"a": 3.613, "c": 10.821}, "sites": [["Nb", "2g", 0, 0, 0.3311], ["Mn", "1a", 0, 0, 0], ["Co", "1c", 0.5, 0.5, 0], ["Co", "2e", 0, 0.5, 0.5], ["Co", "2h", 0.5, 0.5, 0.3282], ["Co", "4i", 0, 0.5, 0.1552]]}}, "run_times": {"relaxation_and_ground_state": ["The learned potential PET-OMat, first guess at the structure, which DFT may not use (12 atoms): 8 s on 4 vCPUs (AMD EPYC).", "r²SCAN single point, 2 runs (12 atoms, spin-polarised): 30 s (100 k-points) and 44 s (324 k-points, light settings) on 4 vCPUs (AMD EPYC).", "r²SCAN single point (24 atoms, 192 k-points, spin-polarised, light settings): 7.2 min on 16 vCPUs (AMD EPYC).", "r²SCAN relaxation, 5 runs (spin-polarised): from 17 s (12 atoms, 288 k-points, 6 steps) to 2.1 min (24 atoms, 128 k-points, 16 steps) on 16 vCPUs (AMD EPYC), summing to 4.3 min.", "r²SCAN single point, 17 runs (12 atoms, spin-polarised, light settings): from 16 s to 53 s (both of those: 324 k-points) on 4 vCPUs (AMD EPYC), summing to 6.5 min.", "r²SCAN single point, 13 runs (spin-polarised): from 14 s (12 atoms, 588 k-points) to 1.7 min (24 atoms, 200 k-points, light settings) on 16 vCPUs, summing to 10 min.", "r²SCAN single point with band energies (12 atoms, 784 k-points, bands at 156 k-points, spin-polarised): 32 s on 16 vCPUs (AMD EPYC).", "Together these used 6.5 vCPU-hours."]}}